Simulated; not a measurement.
{"formula": "BaSi7P10", "space_group": "P1", "property": "self-trapping of a carrier as a small polaron", "of": {"carrier": "electron"}, "method": {"name": "r²SCAN supercell at one k-point, searched from several distortions in PBEsol, with the carrier's self-interaction avoided by taking its energy from an orbital of the distorted, neutral cell and its forces from a run with a twentieth of it", "program": "VASP 6.6.1, with our DFT code for the permittivities", "known_error": "In 34 cases in oxides and halides, of which only three were free holes, it agreed with measurement on whether a carrier traps itself."}, "notes": ["Only a few of the crystal's bonds and sites were distorted, so a trap elsewhere isn't ruled out."], "structure": {"cell": {"a": 6.218, "b": 8.157, "c": 8.203, "alpha": 106.8, "beta": 98.75, "gamma": 105.32}, "sites": [["Ba", "1a", -0.002, 0.0011, 0.0004], ["Si", "1a", 0.0407, 0.825, 0.4482], ["Si", "1a", 0.2354, 0.586, 0.0878], ["Si", "1a", 0.4145, 0.2986, 0.7394], ["Si", "1a", 0.4861, 0.6427, 0.5236], ["Si", "1a", 0.5692, 0.0114, 0.3634], ["Si", "1a", 0.6651, 0.3833, 0.1722], ["Si", "1a", 0.9463, 0.4645, 0.6196], ["P", "1a", 0.1008, 0.3566, 0.8182], ["P", "1a", 0.2087, 0.7265, 0.6459], ["P", "1a", 0.2784, 0.092, 0.4575], ["P", "1a", 0.3527, 0.4327, 0.2535], ["P", "1a", 0.4493, 0.8453, 0.0837], ["P", "1a", 0.5436, 0.1678, 0.9136], ["P", "1a", 0.6659, 0.554, 0.7262], ["P", "1a", 0.7554, 0.9069, 0.5576], ["P", "1a", 0.8352, 0.255, 0.3486], ["P", "1a", 0.9178, 0.6393, 0.1659]], "relaxed_in": "r²SCAN", "starting_structure": "a calculated one from the Open Quantum Materials Database"}, "values": {"trapping_energy_eV": 0.0}, "ground_state": {"method": "r²SCAN", "program": "our DFT code", "energy_above_hull_meV_per_atom": 0, "magnetic_order": "none"}, "notes_on_the_results": {"notes": ["The supercell has 54 atoms, and its images lie 9.6 Å apart. In that cell, at one mean-value k-point, away from Γ, VASP relaxed four starting distortions with PBEsol, in which none bound the electron, and then the likeliest of them with r²SCAN. In r²SCAN, at that k-point, the undistorted cell's lowest empty orbital is 45% on P, 41% on Si and 14% on Ba, counting only what lies within spheres about the atoms, which would miss much of it if it is s-like.", "No self-trapped electron was found. From the likeliest starting structure it spread too far to count as localised in both functionals, even when the forces that it exerts on the atoms were artificially increased. So the trapping energy is given as 0. A large polaron, wider than the cell, isn't ruled out.", "A starting distortion around a single atom was calculated for Si, and for no other element. A lower state may have been missed, since the starting structures covered three of the seven sites of Si.", "The remaining notes are on the crystal's structure and ground state.", "At its size, the gap in r²SCAN is typically 20 to 40% too narrow, by our tests, and can be under half the real one."]}, "run_times": {"this_property": ["Our DFT code, r²SCAN single point (18 atoms, 36 k-points): 16 s on 4 vCPUs (AMD EPYC).", "Our DFT code, r²SCAN DFPT Γ-point phonons, permittivity and Born charges with their ground state (18 atoms, 80 k-points, further k-points of its own for the field's response): 3.5 min on 16 vCPUs (AMD EPYC)."]}}